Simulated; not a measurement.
{"formula": "Mg7In2Al2", "space_group": "C2/m", "property": "relaxed structure and formation energy", "method": {"name": "r²SCAN", "program": "dft", "known_error": "On alloys and other crystals with few anions or none in our tests, it missed measured formation enthalpies by 0.05 eV per atom and volumes by 1.5% on average. Its competing phases and elements may have used any of our builds. Put on one zero, their energies agreed within 0.13 meV per atom in nine of ten, but about one magnetic run in fifty ended in another state."}, "notes": ["A learned potential took the relaxation's first steps, and DFT finished it. No distortion of lower symmetry was looked for, except any that an order of spins or orbitals brings, so the crystal may be unstable against one.", "The hull is built from a list of measured and predicted phases of these elements, in the same method. Most of those were relaxed by a learned potential and then loosely by DFT, which in a few left the potential's cell as it was.", "The states at the Fermi level are averaged over about 0.1 eV.", "A label such as Mg1 counts that element's sites, in the structure's order.", "The formation energy is relative to hcp Mg, tetragonal In and fcc Al.", "Our list of phases has no other structure of this formula, so none was compared."], "structure": {"cell": {"a": 7.568, "b": 8.335, "c": 7.928, "beta": 103.86}, "sites": [["Mg", "2a", 0, 0, 0], ["Mg", "4i", 0.1419, 0, 0.4061], ["Mg", "8j", 0.2407, 0.3161, 0.2107], ["In", "4i", 0.3922, 0, 0.151], ["Al", "4h", 0, 0.3274, 0.5]], "relaxed_in": "r²SCAN", "before_relaxation": {"source": "a calculated one from the Alexandria database", "space_group": "C2/m", "cell": {"a": 7.58, "b": 8.327, "c": 8.135, "beta": 104.2}, "sites": [["Mg", "2a", 0, 0, 0], ["Mg", "4i", 0.1421, 0, 0.4054], ["Mg", "8j", 0.2432, 0.3169, 0.2176], ["In", "4i", 0.3945, 0, 0.1471], ["Al", "4h", 0, 0.3333, 0.5]]}}, "values": {"formation_energy_eV_per_atom": 0.018, "energy_above_hull_meV_per_atom": 102, "cohesive_energy_eV_per_atom": 2.16, "band_gap_eV": 0.0, "states_at_fermi_level_per_eV_per_atom": 0.37, "unenhanced_sommerfeld_coefficient_mJ_per_K2_per_mol_of_atoms": 0.88, "density_g_per_cm3": 3.1, "volume_Å3_per_atom": 22.07, "magnetic_order": "none", "dimensions_of_bonding": 3, "is_polar": false, "nearest_neighbours_Å": {"Al–Al": 2.88, "Mg–Mg": 2.89, "Mg–Al": 2.9, "Mg–In": 2.92}, "neighbours": {"Mg1": "2 In at 2.92 Å and 10 Mg (2 at 3.14, 4 at 3.25 and 4 at 3.40 Å) [distorted icosahedron]", "Mg2": "8 Mg at 2.89 to 3.42 Å, 4 Al (2 at 3.00 and 2 at 3.09 Å) and 1 In at 3.08 Å", "Mg3": "2 Al at 2.90 and 3.25 Å, 3 In (1 at 2.96, 1 at 2.99 and 1 at 3.19 Å) and 7 Mg at 3.07 to 3.55 Å", "In": "8 Mg at 2.92 to 3.19 Å, 2 Al at 3.05 Å and 1 In at 3.20 Å", "Al": "1 Al at 2.88 Å, 8 Mg at 2.90 to 3.25 Å and 2 In at 3.05 Å"}, "lowest_mixture_of_other_formulas": [{"formula": "Mg3In", "space_group": "Pm-3m", "share_of_atoms": 0.727, "formation_energy_eV_per_atom": -0.111, "structure_is_from": "the Materials Project"}, {"formula": "MgAl2", "space_group": "P6_3/mmc", "share_of_atoms": 0.273, "formation_energy_eV_per_atom": -0.012, "structure_is_from": "the Materials Project"}], "energy_above_that_mixture_meV_per_atom": 102}, "notes_on_the_results": {"notes": ["No moments survive from a start with parallel spins."]}, "run_times": {"relaxation_and_ground_state": ["The learned potential PET-MAD, first guess at the structure, which DFT may not use (11 atoms): 15 s on 4 vCPUs (AMD EPYC).", "r²SCAN single point, 2 runs (11 atoms): 12 s (144 k-points, light settings) and 15 s (45 k-points, spin-polarised) on 4 vCPUs.", "r²SCAN single point, 2 runs (11 atoms): 8 s (400 k-points) and 10 s (144 k-points, spin-polarised, light settings) on 16 vCPUs (AMD EPYC).", "r²SCAN relaxation, 2 runs (11 atoms): 15 s (192 k-points, 6 steps) and 24 s (400 k-points, 5 steps) on 16 vCPUs (AMD EPYC).", "r²SCAN single point with band energies (11 atoms, 192 k-points, bands at 275 k-points): 14 s on 16 vCPUs (AMD EPYC).", "Together these used 22 vCPU-minutes."]}}